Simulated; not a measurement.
{"property": "adsorption energy", "adsorbate": "SiCl4", "adsorbate_name": "silicon tetrachloride", "adsorbate_formula": "Cl4Si", "surface": "bare β-Ga₂O₃(010)", "series": ["Adsorption of the chlorosilanes on bare β-Ga₂O₃(010), changing the number of Cl", "Adsorption of the methylchlorosilanes on bare β-Ga₂O₃(010), changing the number of Cl", "Adsorption of the compounds SiX4 on bare β-Ga₂O₃(010), changing the ligands", "Adsorption of the compounds MCl4 on bare β-Ga₂O₃(010), changing the central atom M", "Adsorption of SiCl4 on bare oxides, changing the oxide", "Adsorption of SiCl4 on β-Ga₂O₃(010), changing how the surface is ended"], "definition": "The energy of the slab with one adsorbate, less those of the relaxed clean slab and the free adsorbate, so that a negative one means binding. It has no zero-point, thermal or spin–orbit term.", "method": "Plane-wave PAW DFT, with a dipole correction and Gaussian smearing of 0.01 eV, extrapolated to none. r²SCAN+rVV10 relaxed the slabs at a cutoff of 570 eV with the Γ point. rev-vdW-DF2, RPBE-D3, HSE06-D3 and ωB97M-V are self-consistent single points on those structures, at 510 eV (570 for ωB97M-V). D3 is the dftd3 library's, with zero damping for RPBE and Becke–Johnson damping for HSE06. The free adsorbate is in a box, at Γ. The DFT code's cutoffs are the middle of a smooth edge, and its single points have its search for lower electronic states. The slab's runs have no spin, and that with the adsorbate was tested for a magnetic state.", "slab": "The slab was cut from the bulk crystal, with 6 planes, of which the lowest 2 are held. Its back is bare and relaxed. Its cell has 48 Ga and 72 O, and one adsorbate on one side, which is 0.73 per nm².", "search": "The learned potential PET-MAD with D3 and another learned potential proposed poses from 208 starts and 48 further moves. DFT took a few steps in 12 trials, and went on to relax 3. The search was for the whole molecule, and didn't look for its reactions, whose products may lie much lower. Starts were put in contact, so a barrier may lie between the gas and a structure here.", "known_errors": "Against 25 measured energies of small molecules on bare MgO, TiO₂ and ZnO, r²SCAN+rVV10 passed our check. It missed them by 0.12 eV on average (20% of their mean), always binding too strongly, and changes between like cases by 0.08 eV (23%). The other methods' errors in the energies were 9% in rev-vdW-DF2, 17% in RPBE-D3, 24% in HSE06-D3 and 19% in ωB97M-V. None of those adsorbates had Cl or Si, so this case counts as unchecked. In 76 adsorptions of molecules on silicon and, less often, its oxide and nitride, mostly weak ones, the mean differences from our values corrected to CCSD(T) were 8% (0.05 eV) for r²SCAN+rVV10, 10% for rev-vdW-DF2, 12% for ωB97M-V, 15% for RPBE-D3 and 17% for HSE06-D3. In 70 random cases, two searches that were at least as thorough as this one differed by over 0.05 eV in five (by up to 1.2 eV, or about 50%), and in a sixth only one of them found a minimum with the molecule whole. So a lower structure is missed in a few per cent or more. In 25 cases, 1.3 to 2 times the area moved the energy by 0.02 eV on average (1%), and 0.19 at most. In 27 cases on nine crystalline faces, a slab half as thick again moved it by 0.01 eV on average (1%) and 0.08 at most, but on rutile TiO₂(110) the thickness moved it by up to 0.3 eV (12%).", "notes": ["The energies here count from a higher, metastable form."], "adsorption_energy_eV": {"r²SCAN+rVV10": -2.14, "rev-vdW-DF2": -1.81, "RPBE-D3": -1.36, "HSE06-D3": -2.28, "ωB97M-V": -2.26}, "agreement": "The 5 functionals agree on the sign. They span 0.92 eV, or 43% of r²SCAN+rVV10's value.", "lower_product_from_another_start": {"about": "So in r²SCAN+rVV10 the whole adsorbate is at best metastable. The barrier to this wasn't calculated and may be high, and other products may lie lower.", "binding": "It is split into Cl2Si (bonded to the surface's O) and 2 × Cl (bonded to the surface's Ga). Within the adsorbate 2 Si–Cl bonds opened. Within the slab 2 Ga–O bonds opened and 1 Ga–O bond formed.", "energy_from_the_same_zero_eV": {"r²SCAN+rVV10": -5.22, "rev-vdW-DF2": -4.58, "RPBE-D3": -4.3, "HSE06-D3": -5.42, "ωB97M-V": -5.36}}, "log10_of_the_desorption_rate_per_s": {"about": "Only an estimate, which takes the binding energy for the barrier. Its prefactor of 1e16 per second is assumed, and could be off by two or three powers of ten. Each 0.1 eV of error in the energy is about another, and r²SCAN+rVV10 mostly binds too strongly, so the true rate is probably higher, and may lie outside the range. A reaction may come first.", "150 °C": {"r²SCAN+rVV10": -9, "range_over_the_functionals": [-11, 0]}, "300 °C": {"r²SCAN+rVV10": -3, "range_over_the_functionals": [-4, 4]}}, "in_r²SCAN+rVV10": {"geometry": {"about": "A bond here is a distance within 0.4 Å of the sum of two covalent radii, or 0.3 Å with H.", "binding": "Its Si is bonded to 2 O of the surface; 2 of its Cl are each bonded to 1 Ga of the surface. Within the slab 2 Ga–O bonds formed.", "bonds_to_the_surface": {"adsorbate Si (which had bonds to 4 Cl) to surface O (which had bonds to 2 Ga)": {"ang": [1.8, 1.8], "bond_index_ICOBI": [0.52, 0.52]}, "adsorbate Cl (which had bonds to 1 Si) to surface Ga (which had bonds to 4 O)": {"ang": [2.39, 2.39], "bond_index_ICOBI": [0.46, 0.46]}}, "height_of_its_lowest_Cl_over_the_outermost_O_ang": 1.26, "its_most_changed_bonds_free_and_adsorbed_ang": {"Si–Cl": [[2.022, 2.299], [2.022, 2.299], [2.022, 2.13], [2.022, 2.128]]}, "largest_move_in_the_slab_but_for_H_ang": {"Ga": 0.8}, "shortest_distance_to_its_periodic_images_ang": 7.62}, "parts_of_the_energy_eV": {"straining_the_slab": 1.91, "straining_the_adsorbate": 3.58, "joining_the_two_in_those_shapes": -7.63}, "rVV10's_term_within_the_whole_eV": -0.58, "bader_charges_e": {"net_on_the_adsorbate's_atoms": 0.19, "at_its_closest_bonds_before_and_after": {"adsorbate Si (which had bonds to 4 Cl)": [3.03, 3.08], "surface O (which had bonds to 2 Ga)": [-1.23, -1.42], "adsorbate Cl (which had bonds to 1 Si)": [-0.76, -0.69], "surface Ga (which had bonds to 4 O)": [1.92, 1.95]}}, "dipole_of_the_free_adsorbate_debye": 0.0, "shift_of_the_vacuum_level_on_adsorption_eV": 0.69, "vibrations": {"about": "Harmonic and unscaled. The slab is fixed but for atoms bonded to the adsorbate (unless 6.5 or more times as heavy as their partner), so some modes are partly the slab's. The zero-point change is with all of it fixed. The adsorbed list has only modes with over 12% of their kinetic energy on the adsorbate, so it may lack the Si–O stretching against the surface, in which mostly the slab's lighter atom moves. Modes against the surface are rough, and those under 100 cm⁻¹ aren't listed.", "free_per_cm": [614, 611, 611, 416, 218, 218, 218, 145, 145], "adsorbed_per_cm": [661, 589, 490, 488, 386, 337, 304, 296, 291, 277, 261, 256, 243, 219, 219, 204, 197, 174, 166, 146, 138], "change_of_zero_point_energy_on_adsorption_eV": 0.03}, "other_relaxed_structures": [{"binding": "Its Si is bonded to 1 O of the surface; 2 of its Cl are each bonded to 1 Ga of the surface. Within the slab 1 Ga–O bond formed.", "closest_bonds": ["adsorbate Si (which had bonds to 4 Cl) to surface O (which had bonds to 2 Ga), 1.65 Å", "adsorbate Cl (which had bonds to 1 Si) to surface Ga (which had bonds to 4 O), 2.26 Å"], "energy_from_the_same_zero_eV": -1.82}], "structure": {"about": "In Å, from the slab's nearest atom, with z along the outward normal.", "cell_ang": [[11.595, 0.0, 0.0], [-2.913, 11.854, 0.0], [0.0, 0.0, 29.0]], "adsorbate": ["Si -1.19 -0.32 1.32", "Cl -0.52 -2.51 1.23", "Cl -2.69 -0.82 2.75", "Cl 0.30 0.18 2.75", "Cl -1.87 1.88 1.23"], "nearest_atoms_of_the_slab": ["O 0.00 0.00 0.00", "O -2.38 -0.64 0.00", "Ga -0.06 1.90 -0.33", "Ga -2.32 -2.53 -0.33", "O 0.06 3.77 -0.21", "O -2.44 -4.41 -0.22", "Ga 0.24 -1.22 -1.44", "Ga -2.62 0.58 -1.44", "O -3.13 4.40 0.02", "O 0.75 -5.03 0.02", "O -1.19 -2.32 -1.80", "O -1.20 1.68 -1.80", "Ga -1.40 4.93 -0.24", "Ga -0.98 -5.57 -0.24", "O 1.71 -2.37 -1.53", "O -4.10 1.74 -1.53"]}}, "orbital_levels_from_the_vacuum_eV": {"about": "A thin slab's edges differ from a thick crystal's, and may be those of either face. An empty level within 1.2 eV of the vacuum is left out.", "r²SCAN+rVV10": {"clean_slab_over_the_whole_zone": {"highest_filled": -6.41, "lowest_empty": -4.49}, "free_adsorbate": {"highest_filled": -8.47, "lowest_empty": -1.39}, "with_the_adsorbate_on_the_mesh": {"highest_filled": -7.1, "lowest_empty": -5.18, "shares_of_those_on_the_adsorbate": [0.0, 0.02]}}, "HSE06": {"clean_slab_over_the_whole_zone": {"highest_filled": -7.19, "lowest_empty": -4.08}, "free_adsorbate": {"highest_filled": -9.15, "lowest_empty": -1.26}, "with_the_adsorbate_on_the_mesh": {"highest_filled": -7.91, "lowest_empty": -4.8, "shares_of_those_on_the_adsorbate": [0.0, 0.02]}}}, "runs_below": "They are those on the slab with its adsorbate, and any that ran out of memory. The references' had like inputs, and are left out with their warnings. The first steps were stopped after six on purpose, which the DFT code can call a failure.", "run_times": ["relaxations with a learned potential, and not DFT (125 atoms): 29 s on one shared H100.", "search for poses with the learned potential PET-MAD-S 1.6.0 and D3 (125 atoms): 1,036 s on 16 vCPUs (AMD EPYC).", "r²SCAN+rVV10 first steps from several poses in the DFT code, 4 runs (125 atoms): 205 to 467 s each on 8 vCPUs (AMD EPYC).", "r²SCAN+rVV10 relaxation (125 atoms): 183 s on 8 vCPUs (AMD EPYC).", "r²SCAN+rVV10 forces at displaced structures, for vibrations, in the DFT code (125 atoms): 1,931 s on 8 vCPUs (AMD EPYC).", "r²SCAN+rVV10 single point, 3 runs (125 atoms): 142 to 213 s each on 8 vCPUs (AMD EPYC).", "rev-vdW-DF2 and RPBE single points, 2 runs (125 atoms): 47 to 54 s each on 8 vCPUs (AMD EPYC).", "HSE06 single point, 2 runs (125 atoms): 13 to 19 s each on one H200.", "ωB97M-V single point, 2 runs (125 atoms): 25 to 27 s each on one H200."]}